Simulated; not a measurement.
{"series": "Guests making the same hops into vacancies of amorphous W₃₉Si₂₃N₃₈, in which only the guest changes", "guest": "Sn", "host": "amorphous W₃₉Si₂₃N₃₈", "what": "One Sn atom on a site of W, hopping into a vacancy of that site's element beside it. A real glass needn't diffuse by vacancies, which can close up, above all when it's warm.", "method": "Plane-wave PAW DFT in our DFT code, in neutral cells at the host's own lattice, with a Gaussian smearing of 0.1 eV and no vibrational terms. r²SCAN relaxed the atoms to about 0.025 eV/Å, and ran climbing-image elastic bands to 0.06, at the one k-point (¼, ¼, ¼) and without the program's default test that a top has only one unstable direction. Its energies are single points with a search for lower electronic states, on a shifted 2×2×2 mesh, with a smooth cutoff centred on 510 eV, and are extrapolated to no smearing. PBEsol and RPBE have the same structures, scaled to the host's volume in that functional, with no relaxation or search of their own, so a very low barrier can come out negative. They start from r²SCAN's state, or for a foreign guest from V to Ni afresh, with a moment on it.", "search": "The learned potential PET-MAD-S 1.6 tried 24 random vacancies, each with up to three of its nearest like atoms. 21 stayed open at both ends of a hop with a barrier, and each took its easiest such hop. r²SCAN ran 12 of them for the host's own atom, and these are among those that it confirmed. So they aren't a fair sample of all its sites, and probably favour that atom over a guest. A guest starts from that atom's band. The potential also relaxed three bowed paths for it, and r²SCAN ran the lowest that went another way, if that was about as low. Other neighbours' hops, and the vacancy's way back round the guest, weren't tried.", "definitions": "The substitution energy is that of exchanging a host atom for the guest, with both elements as reservoirs. It and the binding count from any lower state to which the host relaxed once its atom was put back (host_settled_by_eV). A vacancy's formation energy is against its own element too. The binding is positive where the guest makes the vacancy cheaper to form. The barrier is the path's top over its start. The activation over the host's own atom is the guest's barrier, less that atom's on the same hop and less the binding. An element's reference is its crystal, relaxed in each functional: white (β) Sn; body-centred cubic W. A rate is (kT/h) exp(−barrier/kT), with that prefactor assumed, for a guest that is already at the start. It ignores the hop back, and so is no rate of diffusion. Neighbours lie within 0.45 Å of the sum of the two covalent radii. Charges and volumes are Bader's, and are null where the program warned of unstable basins at or beside the guest, and for Be, whose charges proved erratic. Moments are Hirshfeld's, and in a host that is otherwise no magnet a small one on the cell alone may be an artefact. atoms_near lists those within 3.6 Å of the guest, by their x, y and z from it in Å. band is at the one k-point, and gives each image's distance of the guest from its start in Å, and its energy in eV. Of the other bands, an unfinished one was usually stopped as too high, so its top is no saddle, and one to no well ends under 0.05 eV below its top. band's_warnings are the program's own codes. estimated_change_at_a_relaxed_volume_eV comes from the pressures and the bulk modulus, and isn't included in any value.", "lab_check": "This sort of host hasn't been checked. In metallic glasses, changes between guests in the main method's mean activation over the host's own atom missed those in measured activation energies of diffusion by 105% of their size.", "known_errors": "Sites differ, and one guest's barriers in one host scatter by a median 60% of their mean. A missed path leaves a barrier too high. Twice as many bowed paths from another seed moved 48 barriers by a mean of 0.000 eV (0.0% of their mean size). Going from the one k-point to the mesh moved 1309 barriers of voids and vacancies by a mean of 0.05 eV (5% of their mean size), and a 3×3×3 mesh then moved 16 voids' barriers by a mean of 0.02 eV (1% of their mean size). VASP's r²SCAN, on the same structures, differed from 23 barriers by a mean of 0.005 eV (0.5% of their mean size). The test of a top's order left 13 voids' barriers unchanged, 12 of them in metallic glasses. Three more, in trial cells of nitrides, gave no comparison, as the repeat found a lower start. No larger cell was tried.", "the_host": {"cells": "3 periodic cells with no surface, chosen from four or five for a low energy and no strong Bragg peak, though so small a cell can be partly ordered or demixed. Learned potentials quenched them from the melt (NEP89, under 1 GPa, at about 7 and 30 K/ps), with springs to keep hot anions from pairing. The learned PET-MAD-S 1.6 annealed each briefly and kept whichever of 330 or more local disturbances, swaps of unlike atoms among them, lowered it, and r²SCAN relaxed it to about zero stress. Such a glass can still settle further, and a deposited film can be more porous, less pure or crystalline.", "atoms_in_a_cell": {"N": 43, "Si": 26, "W": 43}, "in_r²SCAN_without_spin": {"density_g_cm3": 10.99, "one_cell's_rough_bulk_modulus_GPa": 190, "states_at_the_Fermi_level_per_eV_and_atom": 0.27, "mean_Bader_charges_e": {"N": -1.89, "Si": 1.61, "W": 0.91}}}, "over_the_hops": {"on_W_sites": {"substitution_energy_eV": {"count": 4, "mean": {"r²SCAN": 1.45, "PBEsol": 1.38, "RPBE": 1.4}, "r²SCAN's_range": [0.5, 2.66], "r²SCAN's_standard_error": 0.55, "methods'_agreement_beyond_0.05_eV": {"on_each_member's_sign": {"agree": 4, "disagree": 0}, "on_each_pair's_order": {"agree": 5, "disagree": 0, "too_close_to_tell": 1}}}, "binding_to_the_vacancy_eV": {"count": 2, "mean": {"PBEsol": 0.5, "RPBE": 0.67}, "r²SCAN's_range": [0.02], "r²SCAN's_standard_error": 0.7, "methods'_agreement_beyond_0.05_eV": {"on_each_member's_sign": {"agree": 1, "disagree": 0, "too_close_to_tell": 1}, "on_each_pair's_order": {"agree": 1, "disagree": 0}}}, "barrier_eV": {"count": 3, "mean": {"PBEsol": 1.32, "RPBE": 1.24}, "r²SCAN's_range": [0.98], "r²SCAN's_standard_error": 0.33, "methods'_agreement_beyond_0.05_eV": {"on_each_member's_sign": {"agree": 3, "disagree": 0}, "on_each_pair's_order": {"agree": 2, "disagree": 0, "too_close_to_tell": 1}}}, "activation_over_the_host's_own_atom_eV": {"count": 1, "mean": {"r²SCAN": -0.15, "PBEsol": -0.08, "RPBE": -0.08}, "methods'_agreement_beyond_0.05_eV": {"on_each_member's_sign": {"agree": 1, "disagree": 0}}}}}, "hops": [{"hop": 1, "cell": 1, "between_sites_of": "W", "doubts": ["Some of these results are doubtful; see the notes after them."], "barrier_eV": {"r²SCAN": 1.22, "PBEsol": 1.04, "RPBE": 1.06}, "end_over_start_eV": {"r²SCAN": 1.21, "PBEsol": 1.04, "RPBE": 1.04}, "substitution_energy_eV": {"r²SCAN": 0.53, "PBEsol": 0.43, "RPBE": 0.49}, "binding_to_the_vacancy_eV": {"r²SCAN": 0.02, "PBEsol": -0.29, "RPBE": -0.02}, "activation_over_the_host's_own_atom_eV": {"r²SCAN": -0.15, "PBEsol": -0.08, "RPBE": -0.08}, "barrier_of_the_host's_own_atom_eV": {"r²SCAN": 1.34, "PBEsol": 1.42, "RPBE": 1.16}, "vacancy's_formation_energy_with_no_guest_eV": {"PBEsol": 0.91, "RPBE": 0.62}, "log10_of_the_hop's_rate_per_s": {"100 °C": {"r²SCAN": -3.5, "PBEsol": -1.2, "RPBE": -1.4, "spread": 2.3}, "400 °C": {"r²SCAN": 4.0, "PBEsol": 5.3, "RPBE": 5.2, "spread": 1.3}}, "in_r²SCAN": {"with_no_vacancy": {"distance_from_the_site_Å": 0.8, "neighbours": {"N": {"count": 1, "shortest_Å": 2.22, "mean_Å": 2.22}, "Si": {"count": 2, "shortest_Å": 2.67, "mean_Å": 2.76}, "W": {"count": 6, "shortest_Å": 2.88, "mean_Å": 2.98}}, "charge_e": 0.65, "volume_Å³": 17.6, "moment_μB": 0.0}, "at_the_start": {"neighbours": {"N": {"count": 1, "shortest_Å": 2.39, "mean_Å": 2.39}, "Si": {"count": 2, "shortest_Å": 2.61, "mean_Å": 2.71}, "W": {"count": 6, "shortest_Å": 2.8, "mean_Å": 3.05}}, "charge_e": 0.56, "volume_Å³": 19.0, "moment_μB": 0.0}, "at_the_top": {"neighbours": {"N": {"count": 1, "shortest_Å": 2.29, "mean_Å": 2.29}, "Si": {"count": 2, "shortest_Å": 2.58, "mean_Å": 2.73}, "W": {"count": 7, "shortest_Å": 2.87, "mean_Å": 3.01}}, "charge_e": 0.52, "volume_Å³": 18.4, "moment_μB": 0.0}, "moving_most_across_the_top": "the guest", "at_the_end": {"neighbours": {"N": {"count": 2, "shortest_Å": 2.38, "mean_Å": 2.45}, "Si": {"count": 2, "shortest_Å": 2.57, "mean_Å": 2.68}, "W": {"count": 9, "shortest_Å": 2.87, "mean_Å": 3.08}}, "charge_e": 0.49, "volume_Å³": 18.1, "moment_μB": 0.0}, "jump_Å": 1.79, "neighbours_left_behind": 2, "other_atoms_that_moved_over_1_Å": [], "band": [[0.0, 0.0], [0.2, 0.09], [0.5, 0.38], [0.8, 0.86], [1.4, 1.3], [1.6, 1.32], [1.8, 1.31]], "moved_with_spin": false, "rise_in_the_cell's_pressure_from_start_to_top_GPa": 0.03, "estimated_change_at_a_relaxed_volume_eV": {"barrier": 0.0}}, "notes_on_the_results": {"doubts": ["The end lies under 0.05 eV below the top, on the band or in the single points, so the guest may fall straight back."]}}, {"hop": 2, "cell": 1, "between_sites_of": "W", "no_binding": "Beside the vacancy the guest led to an arrangement that is lower for the host's own atom too, and that gain would count as binding.", "doubts": ["Some of these results are doubtful; see the notes after them."], "barrier_eV": {"PBEsol": 1.89, "RPBE": 1.75}, "end_over_start_eV": {"PBEsol": 1.46, "RPBE": 1.09}, "substitution_energy_eV": {"r²SCAN": 0.5, "PBEsol": 0.49, "RPBE": 0.55}, "barrier_of_the_host's_own_atom_eV": {"r²SCAN": 1.41, "PBEsol": 1.29, "RPBE": 1.21}, "log10_of_the_hop's_rate_per_s": {"100 °C": {"r²SCAN": -15.2, "PBEsol": -12.6, "RPBE": -10.7, "spread": 4.5}, "400 °C": {"r²SCAN": -2.4, "PBEsol": -1.0, "RPBE": 0.1, "spread": 2.5}}, "in_r²SCAN": {"with_no_vacancy": {"distance_from_the_site_Å": 0.3, "neighbours": {"N": {"count": 2, "shortest_Å": 2.29, "mean_Å": 2.3}, "Si": {"count": 1, "shortest_Å": 2.76, "mean_Å": 2.76}, "W": {"count": 5, "shortest_Å": 2.76, "mean_Å": 2.98}}, "charge_e": 0.69, "volume_Å³": 19.3, "moment_μB": 0.0}, "at_the_start": {"neighbours": {"Si": {"count": 1, "shortest_Å": 2.93, "mean_Å": 2.93}, "W": {"count": 5, "shortest_Å": 2.81, "mean_Å": 3.03}}, "charge_e": 0.45, "volume_Å³": 21.3, "moment_μB": 0.0}, "at_the_top": {"neighbours": {"N": {"count": 2, "shortest_Å": 2.02, "mean_Å": 2.14}, "Si": {"count": 2, "shortest_Å": 2.7, "mean_Å": 2.8}, "W": {"count": 2, "shortest_Å": 2.6, "mean_Å": 2.95}}, "charge_e": 1.07, "volume_Å³": 18.8, "moment_μB": 0.0, "atoms_near": "N 1.75 0.51 -0.89; N -0.24 -2.01 -0.97; W -1.09 1.47 1.84; Si 1.02 -2.49 0.25; Si -2.81 0.28 0.67; N -2.72 -1.48 0.41; Si 0.36 -0.11 3.21; Si -1.94 -2.41 -0.99; Si 1.29 2.58 1.55; W 1.98 -0.14 -2.65; W -0.32 -1.50 -3.13; W 2.62 2.28 -0.70; N -1.61 3.12 0.58"}, "moving_most_across_the_top": "the guest", "at_the_end": {"neighbours": {"N": {"count": 1, "shortest_Å": 2.11, "mean_Å": 2.11}, "Si": {"count": 4, "shortest_Å": 2.59, "mean_Å": 2.76}, "W": {"count": 4, "shortest_Å": 2.64, "mean_Å": 3.11}}, "charge_e": 0.66, "volume_Å³": 19.5, "moment_μB": 0.0}, "jump_Å": 2.3, "neighbours_left_behind": 3, "other_atoms_that_moved_over_1_Å": ["N 1.3", "Si 1.2"], "band": [[0.0, 0.0], [0.1, 0.12], [0.2, 0.28], [0.4, 0.36], [0.6, 0.84], [0.9, 1.53], [1.4, 2.05], [1.7, 1.9], [2.0, 1.7], [2.2, 1.5], [2.3, 1.42]], "moved_with_spin": false, "rise_in_the_cell's_pressure_from_start_to_top_GPa": 1.77, "estimated_change_at_a_relaxed_volume_eV": {"barrier": -0.05}}, "notes_on_the_results": {"doubts": ["At the start, a host atom lies over 1 Å from its place in the hop of the host's own atom."]}}, {"hop": 3, "cell": 2, "between_sites_of": "W", "no_barrier": "From both sites the guest relaxed to within 1 Å of one place, so it makes no hop between them.", "substitution_energy_eV": {"r²SCAN": 2.66, "PBEsol": 2.53, "RPBE": 2.48}, "binding_to_the_vacancy_eV": {"r²SCAN": 1.42, "PBEsol": 1.29, "RPBE": 1.36}, "barrier_of_the_host's_own_atom_eV": {"r²SCAN": 0.93, "PBEsol": 0.76, "RPBE": 0.6}, "vacancy's_formation_energy_with_no_guest_eV": {"r²SCAN": 1.03, "PBEsol": 1.45, "RPBE": 1.05}, "in_r²SCAN": {"with_no_vacancy": {"distance_from_the_site_Å": 0.2, "neighbours": {"N": {"count": 1, "shortest_Å": 2.46, "mean_Å": 2.46}, "Si": {"count": 3, "shortest_Å": 2.55, "mean_Å": 2.69}, "W": {"count": 10, "shortest_Å": 2.68, "mean_Å": 3.15}}, "charge_e": 0.55, "volume_Å³": 16.3, "moment_μB": 0.0}, "at_the_start": {"neighbours": {"N": {"count": 1, "shortest_Å": 2.54, "mean_Å": 2.54}, "Si": {"count": 3, "shortest_Å": 2.65, "mean_Å": 2.71}, "W": {"count": 7, "shortest_Å": 2.88, "mean_Å": 3.06}}, "charge_e": 0.29, "volume_Å³": 19.2, "moment_μB": 0.0, "atoms_near": "N 1.21 0.91 2.03; Si -2.58 0.34 -0.51; Si 2.62 0.37 -0.09; Si 1.09 -0.89 -2.47; W -1.25 -1.65 -2.01; W 1.06 -2.68 -0.48; W 0.67 2.61 1.18; W 1.64 -1.07 2.25; W -0.73 0.72 2.90; N 0.03 2.17 -2.26; N -1.63 -1.01 2.63; W -2.10 2.28 1.03; W -1.12 0.72 -3.04; N 2.92 2.06 0.04"}}}, {"hop": 4, "cell": 3, "between_sites_of": "W", "no_binding": "The guest's places with and without the vacancy are 1.2 Å apart, so the difference between two sites might count as binding.", "doubts": ["Some of these results are doubtful; see the notes after them."], "barrier_eV": {"r²SCAN": 0.98, "PBEsol": 1.04, "RPBE": 0.92}, "end_over_start_eV": {"r²SCAN": 0.42, "PBEsol": 0.31, "RPBE": 0.41}, "substitution_energy_eV": {"r²SCAN": 2.12, "PBEsol": 2.07, "RPBE": 2.06}, "barrier_of_the_host's_own_atom_eV": {"r²SCAN": 2.19, "PBEsol": 2.25, "RPBE": 2.16}, "log10_of_the_hop's_rate_per_s": {"100 °C": {"r²SCAN": -0.3, "PBEsol": -1.1, "RPBE": 0.4, "spread": 1.5}, "400 °C": {"r²SCAN": 5.8, "PBEsol": 5.4, "RPBE": 6.2, "spread": 0.8}}, "in_r²SCAN": {"with_no_vacancy": {"distance_from_the_site_Å": 0.3, "neighbours": {"N": {"count": 1, "shortest_Å": 2.12, "mean_Å": 2.12}, "Si": {"count": 2, "shortest_Å": 2.68, "mean_Å": 2.76}, "W": {"count": 6, "shortest_Å": 2.65, "mean_Å": 2.86}}, "charge_e": 0.57, "volume_Å³": 16.1, "moment_μB": 0.0}, "at_the_start": {"neighbours": {"N": {"count": 2, "shortest_Å": 2.17, "mean_Å": 2.18}, "Si": {"count": 2, "shortest_Å": 2.61, "mean_Å": 2.7}, "W": {"count": 5, "shortest_Å": 2.76, "mean_Å": 3.13}}, "charge_e": 0.98, "volume_Å³": 17.3, "moment_μB": 0.0}, "at_the_top": {"neighbours": {"N": {"count": 1, "shortest_Å": 2.08, "mean_Å": 2.08}, "Si": {"count": 2, "shortest_Å": 2.38, "mean_Å": 2.62}, "W": {"count": 2, "shortest_Å": 2.61, "mean_Å": 2.7}}, "charge_e": 0.83, "volume_Å³": 18.2, "moment_μB": 0.0}, "moving_most_across_the_top": "the guest", "at_the_end": {"neighbours": {"N": {"count": 2, "shortest_Å": 2.21, "mean_Å": 2.26}, "Si": {"count": 1, "shortest_Å": 2.51, "mean_Å": 2.51}, "W": {"count": 5, "shortest_Å": 2.8, "mean_Å": 3.14}}, "charge_e": 1.06, "volume_Å³": 16.9, "moment_μB": 0.0}, "jump_Å": 1.9, "neighbours_left_behind": 6, "other_atoms_that_moved_over_1_Å": ["Si 1.6"], "band": [[0.0, 0.0], [0.4, 0.21], [0.6, 0.62], [0.7, 0.42], [0.6, 0.46], [0.4, 0.85], [0.6, 1.07], [1.2, 0.85], [1.5, 0.59], [1.8, 0.44], [1.9, 0.38]], "moved_with_spin": false, "rise_in_the_cell's_pressure_from_start_to_top_GPa": 0.79, "estimated_change_at_a_relaxed_volume_eV": {"barrier": 0.0}}, "notes_on_the_results": {"doubts": ["At the start, a host atom lies over 1 Å from its place in the hop of the host's own atom."]}}], "run_times": ["r²SCAN relaxations and elastic bands in our DFT code, for a hop into a vacancy, 4 runs (111 atoms): 34 to 45 s each on one H200.", "searches for lower electronic states, and single points in r²SCAN, PBEsol and RPBE, in our DFT code, 6 runs (111 to 112 atoms): 32 to 93 s each on one H200.", "a search for paths on the learned potential PET-MAD-S 1.6, 4 runs (111 atoms): 512 to 773 s each on 4 vCPUs (AMD EPYC).", "r²SCAN relaxations and elastic bands in our DFT code, for a hop into a vacancy, 4 runs (111 atoms): 18 to 63 s each on one H100.", "searches for lower electronic states, and single points in r²SCAN, PBEsol and RPBE, in our DFT code, 10 runs (111 to 112 atoms): 29 to 85 s each on one H100.", "r²SCAN relaxations in our DFT code, of a guest on the host's site, 4 runs (112 atoms): 116 to 490 s each on 8 vCPUs (AMD EPYC, AMD EPYC 9755, Intel Xeon).", "r²SCAN relaxation of an element's crystal in our DFT code, 2 runs (1 to 2 atoms): 9 to 33 s each on 8 vCPUs (AMD EPYC).", "PBEsol relaxation of an element's crystal in our DFT code, 2 runs (1 to 2 atoms): 7 to 26 s each on 8 vCPUs (AMD EPYC).", "RPBE relaxation of an element's crystal in our DFT code, 2 runs (1 to 2 atoms): 8 to 28 s each on 8 vCPUs (AMD EPYC)."]}